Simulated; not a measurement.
{"formula": "BaPtZn2Ge", "space_group": "I4mm", "property": "orbital make-up of the electronic states", "method": {"name": "r²SCAN, with Löwdin's projections of the states", "program": "our DFT code", "known_error": "In our tests on 61 crystals, our DFT code and VASP agreed within 0.05 eV on a centre and 1 point on a share nine times in ten, but another choice of orbitals often changes a share by 10 to 60% of itself, and typically moves a centre by 0.1 eV, or by 0.3 for an early metal's d and 0.7 for a metal's p."}, "notes": ["Our DFT code projects the states on free atoms' orbitals, made orthogonal by Löwdin's method, and our own script averages over energy, so counts and shares are approximate.", "A shell's centre is the mean energy of the middle 80% of its filled states, over all its element's atoms, and its marks are the means around their 10% and 90% points. Its count includes its share of the bonds, so a formally empty shell has one too.", "In our tests against measurement (in arXiv:1505.05245 and arXiv:2007.11150), r²SCAN put the d states of Zn and Cd 1.6 to 3.2 eV too high.", "Energies are from the Fermi level, and states are counted down to −12 eV, or −17 for Ba 5p, Zn 3d, Ge 4s and Ge 4p. A shell may have gaps between its marks, so its centre is a mean and needn't be a level. Weight in a distant band can pull a mark far out, and the centre too.", "Densities of states are of both spins, and are converged to about 5%, except beside narrow peaks and in dips. Those at the Fermi level are averaged over about 0.1 eV, so beside a steep edge they take in its tail.", "The rest of the states lies in shells that aren't named, such as most elements' outer s, or in no orbital, as between the atoms. Most metals' empty p shells aren't projected on, so their neighbours' counts and shares take in part of that weight.", "The empty d shell of Ba is projected on for the shares, and not for the counts.", "The d shell of Ba is wide enough to take in part of the neighbours' states, so its weight at the Fermi level can be too high.", "These states are calculated without spin–orbit coupling, which would split Ba 5p and Pt 5d."], "values": {"filled_shells": {"Ba 5p": {"electrons_per_atom": 6.0, "centre_eV": -13.31, "lower_mark_eV": -13.5, "upper_mark_eV": -12.2}, "Pt 5d": {"electrons_per_atom": 9.4, "centre_eV": -2.97, "lower_mark_eV": -4.5, "upper_mark_eV": -1.8}, "Zn 3d": {"electrons_per_atom": 10.0, "centre_eV": -7.25, "lower_mark_eV": -7.4, "upper_mark_eV": -7.0}, "Ge 4s": {"electrons_per_atom": 1.7, "centre_eV": -8.35, "lower_mark_eV": -9.9, "upper_mark_eV": -3.0}, "Ge 4p": {"electrons_per_atom": 3.8, "centre_eV": -2.54, "lower_mark_eV": -6.1, "upper_mark_eV": -0.5}}, "states_at_the_fermi_level_per_eV_per_atom": 0.38, "mean_states_per_eV_per_atom_in_ranges_from_the_fermi_level": {"−1.5 to 0 eV": 0.44, "−0.3 to 0 eV": 0.4, "0 to 0.3 eV": 0.36, "0 to 1.5 eV": 0.39}, "shares_at_the_fermi_level_percent": {"Ba 5d": 29, "Ge 4p": 26, "Pt 5d": 10, "Ge 4s": 2, "Zn 3d": 1, "the rest": 32}, "states_at_the_fermi_level_per_eV_per_atom_of_its_element": {"Ba 5d": 0.55, "Pt 5d": 0.19, "Zn 3d": 0.008, "Ge 4s": 0.032, "Ge 4p": 0.5}}, "structure": {"cell": {"a": 4.476, "c": 10.562}, "sites": [["Ba", "2a", 0, 0, 0], ["Pt", "2a", 0, 0, 0.3783], ["Zn", "4b", 0, 0.5, 0.2501], ["Ge", "2a", 0, 0, 0.6191]], "relaxed_in": "r²SCAN", "starting_structure": "a calculated one from the Open Quantum Materials Database"}, "ground_state": {"method": "r²SCAN", "program": "our DFT code", "energy_above_hull_meV_per_atom": 76, "magnetic_order": "none"}, "notes_on_the_results": {"notes": ["Within 1.5 eV of the Fermi level the density of states, per eV and atom and averaged over about 0.1 eV, is highest (0.64) at −0.85 eV. Within 1.5 eV of the Fermi level it is lowest (0.34) at −0.35 eV."]}, "run_times": {"this_property": ["Our DFT code, r²SCAN single point with density of states, 2 runs (5 atoms, 9×9×9 k-mesh, 16×16×16 k-mesh for the density of states): 58 to 68 s each on 4 vCPUs.", "Of these, the runs added for the analysis of the shells (methods run: r²SCAN) used 4.5 vCPU-minutes.", "Of these, the runs added for the analysis of the Fermi level (methods run: r²SCAN) used 3.9 vCPU-minutes.", "A calculation may also rest on runs that weren't added for it."]}}